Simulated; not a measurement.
{"subject": "Diffusion of the Ta interstitial along the (11-21) twin boundary of TaN (WC type)", "series": ["Interstitials diffusing along the (11-21) twin boundary of TaN (WC type), in which the moving element changes", "Diffusion of the Ta interstitial along grain boundaries of TaN (WC type), in which the boundary changes"], "method": "Plane-wave PAW r²SCAN, at a cutoff of 510 eV, with no spin–orbit coupling, zero-point energy, tunnelling or entropy. The periodic cell has 176 sites and one defect, 8.2 Å from its images. Its size is fixed, as are the atoms at its second boundary, 14.7 Å away. The perfect crystal's cell has 128 sites, and meshes that are about as dense. The perfect crystal's lowest form was also relaxed in r²SCAN in a cell of 432 sites. That changes its lowest energy by -1.09 eV in r²SCAN, and the segregation energies count from there. PBEsol and RPBE take r²SCAN's change. The perfect crystal's barriers are still the smaller cell's. A learned potential proposed the defect's forms and the hops between them, some of several atoms at once, within about 4.5 Å of the boundary. An optimiser of ours then relaxed on r²SCAN's forces the forms that might be lowest, and the forms and saddles of the lowest routes, aiming at 0.03 eV/Å, on 6 k-points and with a Gaussian smearing of 0.25 eV. Those runs had no spin. Hops in which atoms pass from site to site in a ring round the cell were left out. Each relaxed hop was traced from end to end, in steps that move no atom by more than about 1 Å, so a short one may have no points but its ends and its top. No frequencies were calculated. Each energy is a single point on 31 k-points, with a search for lower electronic states, extrapolated from a smearing of 0.15 eV. There the program solves a few k-points and interpolates to the rest, and the search's trials take a coarser mesh. The other methods are such single points on r²SCAN's deciding structures, on 31 k-points, scaled to their own volume of TaN: PBEsol (480 eV, lengths × 0.9954) and RPBE (480 eV, lengths × 1.0098). Lengths, charges and moments are r²SCAN's. A route is a chain of hops that carries the defect on without end, at least partly along the named direction, and its migration barrier is its highest point over that defect's lowest form. Of the host's atoms only Ta was sent from site to site, so forms and routes with antisites weren't sought, though any that turned up count. They could raise or lower the barrier. The clean boundary has the crystal's composition, and a strongly bound defect may mean that a real one doesn't. Each migration barrier counts from the lowest state in its own cell, so where the boundary binds the mover it can have a higher one than the crystal and still carry more.", "known_errors": "In random cases without a gap, a second search, twice as hard and on another potential, changed the easiest direction's value by 0.03 eV on average (2% of the mean value), and by over 0.1 eV in 4 of 32, and the other direction's by 0.02 eV on average (1% of the mean value), and by over 0.1 eV in 3 of 32. In tests, mostly of metals' grain boundaries, a new search in a cell of about twice the area changed the easiest direction's value by 0.15 eV on average (8% of the mean value), and by over 0.1 eV in 7 of 12, and the other direction's by 0.13 eV on average (6% of the mean value), and by over 0.1 eV in 3 of 11. One ordered boundary or interface at 0 K isn't a real one, which is more disordered and has many routes. ", "lab_check": "Too few measurements could be compared to pass or fail our migration barriers in conducting compounds. The mean error of r²SCAN was 1.56 eV for 3 loosely measured activation energies of guests in films of TiN (205% of their size, with all of ours too high). Such measurements disagree widely, and a film may have open gaps between its grains.", "clean_boundary": {"method": "r²SCAN", "crystal": "WC type", "disorientation_deg": 78.97, "energy_J_m2": 2.446, "excess_volume_A": 0.28, "roomiest_hole_radius_A": 1.85, "roomiest_hole_radius_in_the_bulk_A": 1.84, "repeat_in_coincidence_cells": 1, "found_by": "A search of 649 trials on interatomic potentials, ranked by the learned PET-MAD, varied the grains' slide, the boundary's number of atoms and its repeat, at the crystal's composition. r²SCAN relaxed the lowest candidates, and this is the lowest of those that ended soundly, or the simplest that ties with it."}, "in_the_perfect_crystal": [{"defect": "the Ta interstitial", "searched": {"PET-MAD": {"starts": 58, "forms": 9, "paths": 821}, "r²SCAN": {"forms": 8, "paths": 4, "further_tops_looked_at": 8}}, "forms": [{"form": "A", "Ta_atom_farthest_off_a_site": {"neighbours_A": {"N": [2.0, 2.0, 2.03], "Ta": [2.44, 2.56]}, "next_atom_beyond_those_A": 3.23, "Voronoi_volume_A3": 12.4, "from_the_nearest_Ta_site_A": 1.28, "Bader_charge_e": 1.31}, "host_atoms_well_off_their_sites": 2, "over_the_lowest_form_eV": {"r²SCAN": 0.0}}, {"form": "B", "Ta_atom_farthest_off_a_site": {"neighbours_A": {"N": [2.0, 2.02, 2.02], "Ta": [2.41, 2.41]}, "next_atom_beyond_those_A": 3.28, "Voronoi_volume_A3": 12.0, "from_the_nearest_Ta_site_A": 1.44, "Bader_charge_e": 1.35}, "host_atoms_well_off_their_sites": 3, "over_the_lowest_form_eV": {"r²SCAN": 0.21}}, {"form": "C", "Ta_atom_farthest_off_a_site": {"neighbours_A": {"N": [1.99, 1.99, 2.06], "Ta": [2.37, 2.37]}, "next_atom_beyond_those_A": 3.27, "Voronoi_volume_A3": 11.8, "from_the_nearest_Ta_site_A": 1.44, "Bader_charge_e": 1.33}, "host_atoms_well_off_their_sites": 3, "over_the_lowest_form_eV": {"r²SCAN": 0.39}}, {"form": "D", "Ta_atom_farthest_off_a_site": {"neighbours_A": {"N": [1.9, 2.08, 2.11], "Ta": [2.29, 2.3]}, "next_atom_beyond_those_A": 2.98, "Voronoi_volume_A3": 11.5, "from_the_nearest_Ta_site_A": 1.16, "Bader_charge_e": 1.11}, "host_atoms_well_off_their_sites": 2, "over_the_lowest_form_eV": {"r²SCAN": 0.95}}, {"form": "E", "Ta_atom_farthest_off_a_site": {"neighbours_A": {"N": [2.06, 2.28, 2.31], "Ta": [2.35, 2.37, 2.39, 2.42]}, "next_atom_beyond_those_A": 2.91, "Voronoi_volume_A3": 11.6, "from_the_nearest_Ta_site_A": 1.9, "Bader_charge_e": 0.15}, "host_atoms_well_off_their_sites": 2, "over_the_lowest_form_eV": {"r²SCAN": 1.35}}, {"form": "F", "Ta_atom_farthest_off_a_site": {"neighbours_A": {"N": [1.81, 2.15, 2.17], "Ta": [2.36, 2.36, 2.38, 2.38]}, "next_atom_beyond_those_A": 2.72, "Voronoi_volume_A3": 10.1, "from_the_nearest_Ta_site_A": 2.05, "Bader_charge_e": 0.37}, "host_atoms_well_off_their_sites": 1, "over_the_lowest_form_eV": {"r²SCAN": 1.7}}, {"form": "G", "Ta_atom_farthest_off_a_site": {"neighbours_A": {"N": [1.78, 2.14, 2.14], "Ta": [2.36, 2.36, 2.39, 2.39]}, "next_atom_beyond_those_A": 2.68, "Voronoi_volume_A3": 9.8, "from_the_nearest_Ta_site_A": 2.01, "Bader_charge_e": 0.4}, "host_atoms_well_off_their_sites": 1, "over_the_lowest_form_eV": {"r²SCAN": 1.92}}, {"form": "H", "Ta_atom_farthest_off_a_site": {"neighbours_A": {"N": [1.85, 2.07], "Ta": [2.23, 2.23]}, "next_atom_beyond_those_A": 2.54, "Voronoi_volume_A3": 11.0, "from_the_nearest_Ta_site_A": 1.5, "Bader_charge_e": 0.89}, "host_atoms_well_off_their_sites": 1, "over_the_lowest_form_eV": {"r²SCAN": 3.4}}], "main_hops": [{"hop": 1, "between_forms": ["A", "A"], "atoms_that_move_A": [["Ta", 1.04], ["Ta", 1.03]], "Ta_at_the_top": {"neighbours_A": {"N": [2.04, 2.1]}, "next_atom_beyond_those_A": 2.33, "Voronoi_volume_A3": 11.8, "Bader_charge_e": 0.96}, "top_over_its_two_ends_eV": {"r²SCAN": [0.29, 0.29]}, "top_over_the_lowest_form_eV": {"r²SCAN": 0.29}}], "lowest_route_in_any_direction": {"hops_in_a_repeat": 2, "repeat_A": 5.77, "highest_hop": 1, "migration_barrier_eV": {"r²SCAN": 0.29, "PBEsol": 0.21, "RPBE": 0.29}}}], "at_the_boundary": [{"defect": "the Ta interstitial", "searched": {"PET-MAD": {"starts": 110, "forms": 25, "paths": 984}, "r²SCAN": {"forms": 8, "paths": 4, "further_tops_looked_at": 26}}, "forms": [{"form": "A", "Ta_atom_farthest_off_a_site": {"height_A": 0.12, "neighbours_A": {"N": [1.98, 2.0, 2.25]}, "next_atom_beyond_those_A": 2.7, "Voronoi_volume_A3": 13.2, "from_the_nearest_Ta_site_A": 1.71, "Bader_charge_e": 1.28}, "host_atoms_well_off_their_sites": 3, "over_the_lowest_form_eV": {"r²SCAN": 0.0}}, {"form": "B", "Ta_atom_farthest_off_a_site": {"height_A": 0.09, "neighbours_A": {"N": [1.96, 2.02, 2.11]}, "next_atom_beyond_those_A": 2.63, "Voronoi_volume_A3": 12.6, "from_the_nearest_Ta_site_A": 1.68, "Bader_charge_e": 1.34}, "host_atoms_well_off_their_sites": 3, "over_the_lowest_form_eV": {"r²SCAN": 0.0}}, {"form": "C", "Ta_atom_farthest_off_a_site": {"height_A": 0.33, "neighbours_A": {"N": [1.96, 1.97]}, "next_atom_beyond_those_A": 2.37, "Voronoi_volume_A3": 12.2, "from_the_nearest_Ta_site_A": 1.56, "Bader_charge_e": 0.81}, "host_atoms_well_off_their_sites": 2, "over_the_lowest_form_eV": {"r²SCAN": 0.03}}, {"form": "D", "Ta_atom_farthest_off_a_site": {"height_A": 0.33, "neighbours_A": {"N": [1.96, 1.97]}, "next_atom_beyond_those_A": 2.37, "Voronoi_volume_A3": 12.2, "from_the_nearest_Ta_site_A": 1.56, "Bader_charge_e": 0.81}, "host_atoms_well_off_their_sites": 2, "over_the_lowest_form_eV": {"r²SCAN": 0.03}}, {"form": "E", "Ta_atom_farthest_off_a_site": {"height_A": 0.12, "neighbours_A": {"N": [1.96, 2.03, 2.11]}, "next_atom_beyond_those_A": 2.59, "Voronoi_volume_A3": 12.6, "from_the_nearest_Ta_site_A": 1.79, "Bader_charge_e": 1.18}, "host_atoms_well_off_their_sites": 3, "over_the_lowest_form_eV": {"r²SCAN": 0.29}}, {"form": "F", "Ta_atom_farthest_off_a_site": {"height_A": 0.09, "neighbours_A": {"N": [1.96, 2.0]}, "next_atom_beyond_those_A": 2.36, "Voronoi_volume_A3": 12.7, "from_the_nearest_Ta_site_A": 1.72, "Bader_charge_e": 1.12}, "host_atoms_well_off_their_sites": 4, "over_the_lowest_form_eV": {"r²SCAN": 1.11}}, {"form": "G", "Ta_atom_farthest_off_a_site": {"height_A": 0.95, "neighbours_A": {"N": [1.96, 1.99]}, "next_atom_beyond_those_A": 2.56, "Voronoi_volume_A3": 12.7, "from_the_nearest_Ta_site_A": 1.69, "Bader_charge_e": 0.6}, "host_atoms_well_off_their_sites": 3, "over_the_lowest_form_eV": {"r²SCAN": 1.19}}, {"form": "H", "Ta_atom_farthest_off_a_site": {"height_A": 0.0, "neighbours_A": {"N": [1.96, 1.96]}, "next_atom_beyond_those_A": 2.47, "Voronoi_volume_A3": 12.2, "from_the_nearest_Ta_site_A": 1.94, "Bader_charge_e": 1.08}, "host_atoms_well_off_their_sites": 3, "over_the_lowest_form_eV": {"r²SCAN": 1.28}}], "main_hops": [{"hop": 1, "between_forms": ["B", "C"], "atoms_that_move_A": [["Ta", 0.87], ["Ta", 0.82]], "Ta_at_the_top": {"height_A": 0.77, "neighbours_A": {"N": [2.13, 2.17, 2.23, 2.28]}, "next_atom_beyond_those_A": 2.71, "Voronoi_volume_A3": 12.3, "Bader_charge_e": 1.42}, "top_over_its_two_ends_eV": {"r²SCAN": [0.23, 0.2]}, "top_over_the_lowest_form_eV": {"r²SCAN": 0.23}}, {"hop": 2, "between_forms": ["B", "C"], "atoms_that_move_A": [["Ta", 1.2]], "Ta_at_the_top": {"height_A": 0.79, "neighbours_A": {"N": [1.96, 2.0]}, "next_atom_beyond_those_A": 2.64, "Voronoi_volume_A3": 13.0, "Bader_charge_e": 1.1}, "top": "A saddle that converged only to 0.04 eV/Å.", "top_over_its_two_ends_eV": {"r²SCAN": [0.63, 0.6]}, "top_over_the_lowest_form_eV": {"r²SCAN": 0.63}}, {"hop": 3, "between_forms": ["B", "F"], "atoms_that_move_A": [["Ta", 1.08], ["Ta", 1.04], ["N", 0.84]], "Ta_at_the_top": {"height_A": 0.21, "neighbours_A": {"N": [2.01, 2.11, 2.12, 2.28]}, "next_atom_beyond_those_A": 2.66, "Voronoi_volume_A3": 12.4, "Bader_charge_e": 1.45}, "top": "Its higher end, as no barrier was found between the two.", "top_over_its_two_ends_eV": {"r²SCAN": [1.11, 0.0]}, "top_over_the_lowest_form_eV": {"r²SCAN": 1.11}}, {"hop": 4, "between_forms": ["F", "H"], "atoms_that_move_A": [["Ta", 0.98]], "Ta_at_the_top": {"height_A": 0.78, "neighbours_A": {"N": [2.13, 2.15, 2.23, 2.31]}, "next_atom_beyond_those_A": 2.69, "Voronoi_volume_A3": 12.3, "Bader_charge_e": 1.43}, "top_over_its_two_ends_eV": {"r²SCAN": [0.31, 0.13]}, "top_over_the_lowest_form_eV": {"r²SCAN": 1.41}}], "lowest_route_along_[1-100]": {"hops_in_a_repeat": 6, "repeat_A": {"[1-100]": 2.54, "[11-2-6]": 3.24}, "highest_hop": 4, "migration_barrier_eV": {"r²SCAN": 1.41, "PBEsol": 1.18, "RPBE": 1.48}}, "lowest_route_along_[11-2-6]": {"hops_in_a_repeat": 4, "repeat_A": {"[1-100]": 0.0, "[11-2-6]": 6.47}, "highest_hop": 2, "migration_barrier_eV": {"r²SCAN": 0.63, "PBEsol": 0.6, "RPBE": 0.79}}}], "result": {"in the perfect crystal": {"migration_barrier_eV": {"r²SCAN": 0.29, "PBEsol": 0.21, "RPBE": 0.29}}, "along [1-100]": {"migration_barrier_eV": {"r²SCAN": 1.41, "PBEsol": 1.18, "RPBE": 1.48}}, "along [11-2-6]": {"migration_barrier_eV": {"r²SCAN": 0.63, "PBEsol": 0.6, "RPBE": 0.79}}, "segregation_energy_eV_negative_if_bound": {"r²SCAN": -7.79, "PBEsol": -7.98, "RPBE": -7.5}, "easiest_top_over_the_lowest_state_in_the_perfect_crystal_eV": {"r²SCAN": -7.16, "PBEsol": -7.38, "RPBE": -6.71}, "easiest_direction_less_the_perfect_crystal_eV": {"r²SCAN": 0.34, "PBEsol": 0.39, "RPBE": 0.5}, "agreement": "The methods agree on the sign. In r²SCAN, PBEsol and RPBE the migration barrier is higher along the boundary. They span 0.16 eV, or 32% of the largest.", "with_the_segregation_energy_counted": {"about": "That difference plus the segregation energy is the change in the activation energy of the flux that this defect carries, while it's dilute and in equilibrium with the perfect crystal. A strongly bound one soon fills its sites, and then gains less. Another defect may carry more.", "easiest_direction_less_the_perfect_crystal_eV": {"r²SCAN": -7.45, "PBEsol": -7.59, "RPBE": -7.01}, "agreement": "The methods agree on the sign. In r²SCAN, PBEsol and RPBE that flux has a lower activation energy along the boundary. They span 0.58 eV, or 8% of the largest."}, "log10_rates": {"about": "The common logarithm of (kT/h) exp(−E/kT), per second, with that migration barrier as E. The prefactor is assumed, and entropies and correlation are left out, so it may be off by a few powers of ten. It's for a defect that is already there.", "at_100_C": {"easiest direction": {"r²SCAN": 4.4, "PBEsol": 4.8, "RPBE": 2.2, "spread": 2.6}, "perfect crystal": {"r²SCAN": 9.0, "PBEsol": 10.1, "RPBE": 9.0, "spread": 1.1}}, "at_400_C": {"easiest direction": {"r²SCAN": 8.4, "PBEsol": 8.7, "RPBE": 7.2, "spread": 1.5}, "perfect crystal": {"r²SCAN": 11.0, "PBEsol": 11.6, "RPBE": 11.0, "spread": 0.6}}}}, "structures": {"of": "the Ta interstitial, at the boundary, relaxed in r²SCAN", "cell_A": [[5.0862, 6.4738, 0.0], [-5.0862, 6.4738, 0.0], [0.0, 0.0, 29.3503]], "boundary_at_z_A": 14.68, "symbols": "N N N N N N N N N N N N Ta Ta Ta Ta Ta Ta Ta Ta N N N N N N N N N N N N N N N N N N N N N N N N N N N N N N N N N N N N N N N N N N N N N N N N N N N N N N N N N N N N N N N N N N N N N N N N N N N N Ta Ta Ta Ta Ta Ta Ta Ta Ta Ta Ta Ta Ta Ta Ta Ta Ta Ta Ta Ta Ta Ta Ta Ta Ta Ta Ta Ta Ta Ta Ta Ta Ta Ta Ta Ta Ta Ta Ta Ta Ta Ta Ta Ta Ta Ta Ta Ta Ta Ta Ta Ta Ta Ta Ta Ta Ta Ta Ta Ta Ta Ta Ta Ta Ta Ta Ta Ta Ta Ta Ta Ta Ta Ta Ta Ta Ta Ta Ta Ta Ta", "lowest_form_A": [[0.0, 4.42, 0.0], [-0.19, 1.8, 1.52], [0.19, 1.8, 27.83], [-2.54, 7.65, 0.0], [-2.73, 5.04, 1.52], [-2.36, 5.04, 27.83], [2.54, 7.65, 0.0], [2.36, 5.04, 1.52], [2.73, 5.04, 27.83], [-0.0, 10.89, 0.0], [-0.19, 8.28, 1.52], [0.19, 8.28, 27.83], [1.46, 3.14, 0.83], [-1.46, 3.14, 28.52], [-1.08, 6.38, 0.83], [-4.0, 6.38, 28.52], [4.0, 6.38, 0.83], [1.08, 6.38, 28.52], [1.46, 9.62, 0.83], [-1.46, 9.62, 28.52], [-0.19, 5.77, 2.72], [-0.2, 3.2, 4.02], [-0.2, 0.64, 5.31], [-0.21, 4.56, 6.6], [-0.22, 1.99, 7.89], [-0.24, 5.9, 9.2], [-0.24, 3.36, 10.46], [-0.22, 0.83, 11.67], [-0.37, 4.7, 13.1], [0.6, 1.8, 15.07], [0.27, 4.62, 16.36], [0.25, 0.66, 17.6], [0.24, 3.23, 18.85], [0.24, 5.81, 20.17], [0.22, 1.91, 21.45], [0.21, 4.49, 22.75], [0.2, 0.59, 24.04], [0.2, 3.17, 25.33], [0.19, 5.75, 26.63], [-2.74, 9.0, 2.72], [-2.74, 6.44, 4.02], [-2.75, 3.88, 5.31], [-2.76, 7.79, 6.6], [-2.76, 5.22, 7.89], [-2.77, 9.14, 9.18], [-2.79, 6.57, 10.47], [-2.81, 4.02, 11.74], [-2.76, 7.95, 12.96], [-2.84, 5.35, 14.15], [-2.29, 7.76, 16.39], [-2.3, 3.94, 17.59], [-2.32, 6.47, 18.92], [-2.31, 9.04, 20.18], [-2.32, 5.15, 21.46], [-2.33, 7.73, 22.75], [-2.34, 3.82, 24.04], [-2.34, 6.41, 25.33], [-2.35, 8.98, 26.63], [2.35, 9.0, 2.72], [2.34, 6.44, 4.02], [2.34, 3.88, 5.31], [2.33, 7.79, 6.6], [2.32, 5.23, 7.9], [2.31, 9.14, 9.18], [2.3, 6.58, 10.5], [2.28, 4.0, 11.77], [2.32, 8.02, 13.06], [1.88, 5.13, 14.23], [2.67, 7.64, 16.44], [2.82, 3.86, 17.59], [2.78, 6.47, 18.9], [2.78, 9.04, 20.15], [2.76, 5.15, 21.46], [2.76, 7.73, 22.75], [2.75, 3.83, 24.04], [2.74, 6.41, 25.33], [2.74, 8.98, 26.63], [-0.19, 12.24, 2.72], [-0.2, 9.68, 4.02], [-0.2, 7.11, 5.31], [-0.21, 11.03, 6.6], [-0.22, 8.46, 7.9], [-0.24, 12.37, 9.17], [-0.25, 9.8, 10.47], [-0.26, 7.25, 11.84], [-0.1, 11.04, 12.84], [0.15, 8.39, 14.85], [0.22, 11.05, 16.27], [0.27, 7.17, 17.58], [0.26, 9.71, 18.86], [0.23, 12.28, 20.17], [0.23, 8.38, 21.45], [0.21, 10.96, 22.75], [0.2, 7.06, 24.04], [0.2, 9.64, 25.33], [0.19, 12.22, 26.63], [-1.03, 3.81, 2.05], [1.5, 4.49, 3.38], [-1.05, 5.16, 4.66], [-1.06, 2.6, 5.96], [1.48, 3.27, 7.25], [-1.08, 3.95, 8.54], [-1.08, 1.38, 9.82], [1.45, 2.06, 11.11], [-1.14, 2.75, 12.34], [1.35, 3.19, 13.79], [-1.34, 4.2, 15.04], [1.1, 2.6, 16.89], [-1.46, 1.96, 18.18], [1.07, 1.29, 19.51], [1.07, 3.86, 20.81], [-1.48, 3.2, 22.1], [1.06, 2.54, 23.39], [1.05, 5.12, 24.69], [-1.5, 4.47, 25.97], [1.04, 3.79, 27.3], [-3.58, 7.04, 2.05], [-1.04, 7.73, 3.38], [-3.59, 8.4, 4.66], [-3.6, 5.84, 5.96], [-1.07, 6.51, 7.25], [-3.62, 7.18, 8.53], [-3.63, 4.62, 9.83], [-1.1, 5.3, 11.14], [-3.71, 5.99, 12.4], [-1.18, 6.68, 13.78], [-3.85, 6.4, 15.62], [-1.4, 5.89, 17.04], [-3.99, 5.17, 18.22], [-1.46, 4.51, 19.52], [-1.46, 7.09, 20.82], [-4.02, 6.44, 22.1], [-1.48, 5.78, 23.4], [-1.49, 8.35, 24.69], [-4.05, 7.7, 25.97], [-1.51, 7.03, 27.3], [1.51, 7.04, 2.05], [4.05, 7.73, 3.38], [1.49, 8.4, 4.66], [1.48, 5.84, 5.96], [4.02, 6.51, 7.24], [1.47, 7.18, 8.55], [1.46, 4.63, 9.84], [3.99, 5.31, 11.14], [1.4, 5.96, 12.46], [3.82, 5.31, 14.28], [1.12, 6.42, 15.55], [3.66, 5.78, 17.0], [1.1, 5.18, 18.23], [3.64, 4.5, 19.54], [3.62, 7.1, 20.8], [1.07, 6.44, 22.1], [3.6, 5.78, 23.4], [3.59, 8.35, 24.69], [1.04, 7.7, 25.97], [3.58, 7.03, 27.3], [-1.03, 10.28, 2.05], [1.5, 10.97, 3.38], [-1.05, 11.64, 4.66], [-1.06, 9.07, 5.96], [1.48, 9.74, 7.25], [-1.08, 10.42, 8.54], [-1.08, 7.86, 9.84], [1.46, 8.52, 11.15], [-1.11, 9.19, 12.41], [1.38, 9.79, 13.74], [-1.34, 9.57, 15.72], [1.18, 9.1, 16.83], [-1.43, 8.41, 18.26], [1.1, 7.76, 19.5], [1.08, 10.33, 20.81], [-1.48, 9.67, 22.11], [1.06, 9.01, 23.39], [1.05, 11.59, 24.69], [-1.5, 10.94, 25.97], [1.04, 10.27, 27.3], [-1.34, 1.49, 14.79]], "top_of_the_easiest_route_A": [[0.0, 4.42, 0.0], [-0.19, 1.8, 1.52], [0.19, 1.8, 27.83], [-2.54, 7.65, 0.0], [-2.73, 5.04, 1.52], [-2.36, 5.04, 27.83], [2.54, 7.65, 0.0], [2.36, 5.04, 1.52], [2.73, 5.04, 27.83], [0.0, 10.89, 0.0], [-0.19, 8.28, 1.52], [0.19, 8.28, 27.83], [1.46, 3.14, 0.83], [-1.46, 3.14, 28.52], [-1.08, 6.38, 0.83], [-4.0, 6.38, 28.52], [4.0, 6.38, 0.83], [1.08, 6.38, 28.52], [1.46, 9.62, 0.83], [-1.46, 9.62, 28.52], [-0.18, 5.75, 2.72], [-0.17, 3.18, 4.04], [-0.16, 0.6, 5.33], [-0.16, 4.51, 6.62], [-0.16, 1.94, 7.92], [-0.15, 5.84, 9.23], [-0.15, 3.27, 10.5], [-0.15, 0.68, 11.76], [-0.17, 4.59, 13.13], [0.35, 2.19, 14.96], [0.2, 4.73, 16.46], [0.14, 0.75, 17.51], [0.14, 3.3, 18.84], [0.15, 5.88, 20.15], [0.15, 1.96, 21.43], [0.16, 4.54, 22.73], [0.16, 0.62, 24.02], [0.17, 3.19, 25.32], [0.18, 5.76, 26.63], [-2.72, 8.99, 2.72], [-2.71, 6.42, 4.04], [-2.71, 3.84, 5.33], [-2.7, 7.75, 6.62], [-2.7, 5.17, 7.92], [-2.69, 9.07, 9.21], [-2.68, 6.5, 10.51], [-2.66, 3.93, 11.81], [-2.7, 7.9, 13.03], [-2.69, 5.34, 14.39], [-2.4, 7.89, 16.32], [-2.42, 4.02, 17.57], [-2.41, 6.54, 18.86], [-2.39, 9.11, 20.14], [-2.39, 5.2, 21.43], [-2.38, 7.77, 22.73], [-2.38, 3.86, 24.02], [-2.37, 6.43, 25.32], [-2.36, 9.0, 26.63], [2.36, 8.99, 2.72], [2.37, 6.42, 4.04], [2.38, 3.84, 5.33], [2.38, 7.75, 6.63], [2.39, 5.17, 7.92], [2.39, 9.07, 9.22], [2.37, 6.49, 10.54], [2.38, 3.94, 11.8], [2.38, 7.92, 13.09], [2.35, 5.1, 14.84], [2.5, 7.69, 16.5], [2.71, 3.95, 17.54], [2.71, 6.54, 18.86], [2.7, 9.11, 20.13], [2.7, 5.2, 21.43], [2.7, 7.77, 22.72], [2.71, 3.86, 24.02], [2.72, 6.43, 25.32], [2.72, 9.0, 26.62], [-0.18, 12.23, 2.72], [-0.17, 9.65, 4.03], [-0.16, 7.08, 5.33], [-0.16, 10.98, 6.62], [-0.16, 8.4, 7.92], [-0.15, 12.31, 9.2], [-0.15, 9.73, 10.5], [-0.16, 7.18, 11.86], [0.02, 10.98, 12.85], [-0.03, 8.51, 14.64], [0.11, 11.18, 16.13], [0.13, 7.23, 17.56], [0.16, 9.79, 18.8], [0.16, 12.35, 20.12], [0.16, 8.44, 21.43], [0.16, 11.01, 22.72], [0.16, 7.1, 24.02], [0.17, 9.67, 25.32], [0.18, 12.23, 26.62], [-1.03, 3.8, 2.06], [1.53, 4.47, 3.39], [-1.01, 5.13, 4.68], [-1.01, 2.56, 5.98], [1.54, 3.22, 7.27], [-1.0, 3.88, 8.57], [-1.0, 1.3, 9.85], [1.55, 1.97, 11.15], [-1.0, 2.6, 12.38], [1.59, 3.23, 13.78], [-1.06, 4.14, 15.0], [1.01, 2.71, 16.88], [-1.57, 2.03, 18.16], [0.99, 1.35, 19.48], [1.0, 3.91, 20.79], [-1.54, 3.25, 22.08], [1.01, 2.58, 23.38], [1.01, 5.15, 24.67], [-1.53, 4.49, 25.96], [1.03, 3.8, 27.29], [-3.57, 7.04, 2.06], [-1.02, 7.71, 3.39], [-3.56, 8.37, 4.68], [-3.55, 5.8, 5.98], [-1.0, 6.46, 7.27], [-3.54, 7.12, 8.56], [-3.53, 4.54, 9.86], [-0.99, 5.22, 11.19], [-3.54, 5.91, 12.47], [-1.08, 6.63, 13.78], [-4.06, 6.64, 15.51], [-1.54, 5.97, 16.94], [-4.09, 5.26, 18.14], [-1.56, 4.59, 19.48], [-1.54, 7.16, 20.78], [-4.08, 6.48, 22.08], [-1.53, 5.82, 23.37], [-1.53, 8.38, 24.67], [-4.07, 7.72, 25.96], [-1.52, 7.04, 27.29], [1.52, 7.04, 2.06], [4.07, 7.71, 3.39], [1.53, 8.37, 4.68], [1.53, 5.8, 5.98], [4.08, 6.46, 7.27], [1.54, 7.12, 8.58], [1.54, 4.55, 9.88], [4.09, 5.21, 11.11], [1.51, 5.88, 12.54], [3.99, 5.75, 13.88], [0.96, 6.5, 15.62], [3.52, 5.87, 16.9], [1.01, 5.26, 18.25], [3.55, 4.58, 19.49], [3.55, 7.16, 20.78], [1.01, 6.49, 22.08], [3.55, 5.82, 23.37], [3.56, 8.38, 24.67], [1.02, 7.72, 25.96], [3.57, 7.04, 27.29], [-1.03, 10.27, 2.06], [1.53, 10.95, 3.39], [-1.01, 11.6, 4.68], [-1.01, 9.03, 5.98], [1.54, 9.69, 7.27], [-1.0, 10.36, 8.56], [-0.99, 7.79, 9.87], [1.55, 8.45, 11.19], [-0.99, 9.12, 12.49], [1.48, 9.78, 13.76], [-1.5, 9.71, 15.6], [1.05, 9.18, 16.8], [-1.54, 8.49, 18.19], [1.0, 7.84, 19.48], [1.0, 10.4, 20.77], [-1.54, 9.72, 22.08], [1.01, 9.06, 23.37], [1.01, 11.62, 24.67], [-1.53, 10.96, 25.96], [1.03, 10.28, 27.29], [-1.58, 1.66, 14.92]]}, "run_times": ["search for forms and paths on the learned potential PET-MAD (177 atoms): 4,534 s on 16 vCPUs (Intel Xeon).", "force constants on the learned potential PET-MAD, from which DFT's optimiser starts, 8 runs (177 atoms): 73 to 148 s each on 8 vCPUs (AMD EPYC).", "r²SCAN relaxations of forms, paths and saddles in the DFT code, 10 runs (177 atoms): 30 to 358 s each on one H100.", "search for forms and paths on the learned potential PET-MAD, 15 runs (129 to 177 atoms): 35 to 2,667 s each on 8 vCPUs (AMD EPYC, Intel Xeon).", "r²SCAN single point, with a search for lower electronic states, in the DFT code, 23 runs (129 to 433 atoms): 39 to 234 s each on one H100.", "PBEsol stresses of the perfect crystal, for its lattice, in the DFT code (2 atoms): 7 s on 16 vCPUs (AMD EPYC).", "PBEsol single point, with a search for lower electronic states, in the DFT code, 6 runs (129 to 177 atoms): 26 to 37 s each on one H100.", "RPBE stresses of the perfect crystal, for its lattice, in the DFT code (2 atoms): 10 s on 16 vCPUs (AMD EPYC).", "RPBE single point, with a search for lower electronic states, in the DFT code, 6 runs (129 to 177 atoms): 26 to 41 s each on one H100.", "r²SCAN single point, with a search for lower electronic states, in the DFT code, 2 runs (128 to 176 atoms): 491 to 1,154 s each on 16 vCPUs (AMD EPYC, Intel Xeon).", "PBEsol single point, with a search for lower electronic states, in the DFT code, 2 runs (128 to 176 atoms): 308 to 2,085 s each on 16 vCPUs (AMD EPYC, AMD EPYC 9755).", "RPBE single point, with a search for lower electronic states, in the DFT code, 2 runs (128 to 176 atoms): 261 to 969 s each on 16 vCPUs (AMD EPYC, Intel Xeon 6975P-C).", "r²SCAN relaxations of forms, paths and saddles in the DFT code, 14 runs (129 atoms): 922 to 8,210 s each on 8 vCPUs (AMD EPYC, AMD EPYC 9755).", "r²SCAN relaxation (129 atoms): 434 s on 8 vCPUs (AMD EPYC 9755).", "r²SCAN relaxation (433 atoms): 50 s on one H100."]}